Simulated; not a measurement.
{"series": "Core levels after adsorption of compounds of W on Mo(110), with half a layer of O in threefold hollows (2×1)", "what_changes": "the ligands", "about": "These values are gathered from the members' own records, and the series may have further members that aren't given here. A pair of members is compared in the methods that have both. The methods disagree on it if two put it in opposite orders, each by more than any stated margin, and it's otherwise too close to tell if one is within that margin. Signs are counted likewise. A percentage is null where the mean size is within the margin. Agreement between methods doesn't show that they're right.", "quantities": [{"quantity": "W 4f7/2 binding energy from the Fermi level, in eV", "methods_and_checks": ["Plane-wave PAW DFT in VASP 6.6.1, as the difference of total energies with and without a core hole, corrected on a surface for the hole's periodic images. Each functional takes the same structure, which r²SCAN+rVV10 in our DFT code relaxed, mostly from a learned potential's proposal. Each element's binding energies are tied to one measured line, so the functionals' agreement on their size shows little, and it's their changes between members that test them. The runs have a frozen core, and on our test molecules r²SCAN's 2p shifts of Al, Si, P and S were on average 6 to 7% larger than all-electron PySCF's, by up to 0.6 eV, and some metals' were off by as large a share or more. A small shift whose initial- and final-state parts nearly cancel can be off by a larger one. A member with unlike atoms of an element gives the sort that its note names. Unless the quantity names an element, that atom can be of another element from one member to the next, as the one that binds comes first. Outside metals each face has its own zero, its vacuum level, so a change of binding energy between faces includes that of their potentials, and spectra wouldn't show it as it stands. Members can differ in their site and coverage, and their own records have the known errors."], "members": [{"member": "WCl5", "note": "4f7/2 of W in WCl5, bonded to 5 Cl, and to O of the surface; its own record has a doubt; its sort is unchecked against measurements", "r²SCAN": 32.37, "RPBE": 32.43, "PBEsol": 32.48}, {"member": "WF6", "note": "4f7/2 of W in WF6, bonded to 6 F, and to O of the surface; its sort is unchecked against measurements", "r²SCAN": 35.05, "RPBE": 34.84, "PBEsol": 34.78}, {"member": "W(CO)6", "note": "4f7/2 of W in W(CO)6, bonded to 6 C; its sort is unchecked against measurements", "r²SCAN": 31.18, "RPBE": 31.2, "PBEsol": 31.16}], "agreement": {"margin": 0.1, "all methods": {"on_each_member's_sign": {"agree": 3, "disagree": 0}, "on_each_pair's_order": {"agree": 3, "disagree": 0}}, "RPBE against r²SCAN": {"on_each_member's_sign": {"agree": 3, "disagree": 0}, "on_each_pair's_order": {"agree": 3, "disagree": 0}, "mean_difference": -0.0433, "mean_absolute_difference_as_percent_of_the_mean_size": 0.3, "mean_absolute_difference_in_changes_between_members_as_percent_of_their_mean_size": 7.0}, "PBEsol against r²SCAN": {"on_each_member's_sign": {"agree": 3, "disagree": 0}, "on_each_pair's_order": {"agree": 3, "disagree": 0}, "mean_difference": -0.06, "mean_absolute_difference_as_percent_of_the_mean_size": 0.4, "mean_absolute_difference_in_changes_between_members_as_percent_of_their_mean_size": 9.8}}}, {"quantity": "shift from the substrate's own line, of a surface atom that the species has changed, in eV", "methods_and_checks": ["Plane-wave PAW DFT in VASP 6.6.1, as the difference of total energies with and without a core hole, corrected on a surface for the hole's periodic images. Each functional takes the same structure, which r²SCAN+rVV10 in our DFT code relaxed, mostly from a learned potential's proposal. Each element's binding energies are tied to one measured line, so the functionals' agreement on their size shows little, and it's their changes between members that test them. The runs have a frozen core, and on our test molecules r²SCAN's 2p shifts of Al, Si, P and S were on average 6 to 7% larger than all-electron PySCF's, by up to 0.6 eV, and some metals' were off by as large a share or more. A small shift whose initial- and final-state parts nearly cancel can be off by a larger one. A member with unlike atoms of an element gives the sort that its note names. Unless the quantity names an element, that atom can be of another element from one member to the next, as the one that binds comes first. Outside metals each face has its own zero, its vacuum level, so a change of binding energy between faces includes that of their potentials, and spectra wouldn't show it as it stands. Members can differ in their site and coverage, and their own records have the known errors."], "members": [{"member": "WCl5", "note": "3d5/2 of surface Mo bonded to O and 10 Mo, and to Cl of the species; its own record has a doubt; its sort is unchecked against measurements", "r²SCAN": 0.19, "RPBE": 0.15, "PBEsol": 0.14}, {"member": "WF6", "note": "3d5/2 of surface Mo bonded to O and 10 Mo, and to F of the species; its sort is unchecked against measurements", "r²SCAN": 0.22, "RPBE": 0.18, "PBEsol": 0.19}, {"member": "W(CO)6", "note": "3d5/2 of surface Mo bonded to O and 10 Mo, and to C of the species; its sort is unchecked against measurements", "r²SCAN": 0.09, "RPBE": 0.06, "PBEsol": 0.06}], "agreement": {"margin": 0.1, "all methods": {"on_each_member's_sign": {"agree": 2, "disagree": 0, "too_close_to_tell": 1}, "on_each_pair's_order": {"agree": 1, "disagree": 0, "too_close_to_tell": 2}}, "RPBE against r²SCAN": {"on_each_member's_sign": {"agree": 2, "disagree": 0, "too_close_to_tell": 1}, "on_each_pair's_order": {"agree": 1, "disagree": 0, "too_close_to_tell": 2}, "mean_difference": -0.0367, "mean_absolute_difference_as_percent_of_the_mean_size": 22.0, "mean_absolute_difference_in_changes_between_members_as_percent_of_their_mean_size": null}, "PBEsol against r²SCAN": {"on_each_member's_sign": {"agree": 2, "disagree": 0, "too_close_to_tell": 1}, "on_each_pair's_order": {"agree": 1, "disagree": 0, "too_close_to_tell": 2}, "mean_difference": -0.0367, "mean_absolute_difference_as_percent_of_the_mean_size": 22.0, "mean_absolute_difference_in_changes_between_members_as_percent_of_their_mean_size": null}}}]}